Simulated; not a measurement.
{"material": "amorphous Si₀.₉B₀.₁O₁.₉₅ on 3C-SiC", "family": "amorphous insulators on silicon, germanium and other cubic channels", "design": {"channel": "3C-SiC", "host": "Si", "guest": "B", "share": 0.1, "nitrogen": 0}, "what": "one periodic stack of amorphous Si₀.₉B₀.₁O₁.₉₅ and 3C-SiC(001), with two interfaces", "formula": "B4C60O88Si101", "method": "A stack is periodic, with two abrupt interfaces on 3C-SiC(001), and has no native oxide, interlayer, hydrogen or fixed charge. Both of the channel's faces end in Si. The insulator has just enough extra anions to take the electrons of the faces' cut bonds. The insulator was melted and quenched between the faces by the learned potential PET-MAD, with every mass set to 25 u, under restraints that keep the channel whole, its back bonds free of anions, the anions apart and the film unpolarised. Then r²SCAN relaxed it for up to about eight steps at one k-point, with the channel's inner planes held, and lined up the two sides by the potentials at their atoms. The insulator's edges are medians over 6 cells of the glass alone, which PET-MAD quenched and r²SCAN relaxed. They are from PBE0 with 1/ε∞ of exact exchange, in one snapshot of PET-MAD's zero-point and 300 K vibrations. The channel's edges are HSE06's at r²SCAN's lattice, with the valence edge raised as spin–orbit coupling raises r²SCAN's. The code is our DFT code, but for the channel's lattice and spin–orbit shift and the glass's ε∞, which are VASP's.", "check_against_measurements": {"summary": "This method failed its check, against internal photoemission from one group on 12 channels and photoemission from seven groups on silicon. Between channels, a change in the insulator's conduction edge over the channel's valence edge was 0.68 eV off (root mean square), where 0.5 was allowed and predicting no change gives 0.70. A change of insulator was 0.69 eV off for electrons, against 0.64, and 0.87 for holes, against 0.92. Without silica, both were about twice as far off as predicting no change. Against internal photoemission, the conduction edges of insulators other than silica lay 0.5 eV too low on silicon, on average, and 0.5 eV too high on germanium. Barriers for holes were 0.7 eV too high on average, and Al₂O₃'s and HfO₂'s on silicon 0.9 to 2.3 eV too high. Nine of the alloy channels weren't compared, SiGe among them. The channel's gap, which the barrier for electrons subtracts, is unchecked, as are the density, the permittivity and the bonds.", "properties": {}}, "caveats": ["The potential feels no long-range field, and it sets where the ions near the interface end up, and so the interface's dipole. Melting eight pairs again in r²SCAN moved their mean barriers by up to 0.7 eV, and the standard errors leave that out.", "A stack has a gap if r²SCAN gives it over 0.3 eV at its one k-point. The others are averaged in, and the mean is unsound if they are the majority.", "By our own rule, a cell is partly crystallised if its cations' strongest Bragg peak is over half a perfect crystal's. Glassy ones have 0.15 to 0.4 of it, and some lie between.", "The hybrid's gaps of these glasses can miss those of real films by about 2 eV either way. Silica's is 9.9 eV against a measured 8.9 (Afanas'ev and Stesmans, 2000)."], "against_photoemission": "This very pair wasn't compared. In the check's SiO₂ on 3C-SiC, the insulator's conduction edge over the channel's valence edge is within 0.1 eV of one group's measured value, and the barrier for holes is 1.09 eV above what follows from that group's gap of the insulator. This design may miss by another amount.", "this_stack": {"electron_barrier_ev": 4.023, "hole_barrier_ev": 3.776, "r2scan_gap_at_one_k_point_ev": 2.708}, "mean_of_all_stacks": {"electron_barrier_ev": 3.853, "hole_barrier_ev": 3.946, "percent_with_a_gap": 100.0}, "partly_crystallised": false, "strongest_bragg_peak_of_the_cations": 0.299, "mean_atom_of_the_channel_faces": {"bonds_to_insulator_anions": 2.0, "bonds_to_insulator_cations": 0.0, "bonds_along_the_face": 0.0, "share_with_under_four_bonds": 0.0}, "largest_force_left_ev_angstrom": 0.033, "quench_ps": 13.8, "structure_from_learned_potential": {"lattice_angstrom": [[8.708, 4.354, 0.0], [-4.354, 8.708, 0.0], [0.0, 0.0, 33.719]], "sites_fractional": [["Si", 0.0112, 0.0019, 0.3815], ["Si", 0.287, 0.1003, 0.3812], ["Si", 0.1992, 0.4001, 0.3818], ["Si", 0.467, 0.5144, 0.3951], ["Si", 0.3652, 0.807, 0.3887], ["Si", 0.7324, 0.9077, 0.3923], ["Si", 0.5651, 0.2089, 0.3933], ["Si", 0.9292, 0.3003, 0.3849], ["Si", 0.8228, 0.5912, 0.3905], ["Si", 0.095, 0.6975, 0.3824], ["C", 0.2481, 0.2515, 0.3511], ["C", 0.3433, 0.9496, 0.3525], ["C", 0.4441, 0.6592, 0.3588], ["C", 0.545, 0.3615, 0.3594], ["C", 0.6494, 0.055, 0.3614], ["C", 0.7511, 0.7461, 0.3597], ["C", 0.8557, 0.4468, 0.3552], ["C", 0.9553, 0.1516, 0.3523], ["C", 0.0502, 0.8483, 0.3516], ["C", 0.1491, 0.55, 0.3517], ["Si", 0.1006, 0.2007, 0.32], ["Si", 0.1985, 0.8988, 0.3203], ["Si", 0.3013, 0.6022, 0.3223], ["Si", 0.4025, 0.3035, 0.3225], ["Si", 0.5013, 0.9992, 0.3242], ["Si", 0.5991, 0.7011, 0.3256], ["Si", 0.6985, 0.4011, 0.3248], ["Si", 0.7975, 0.1028, 0.3239], ["Si", 0.8969, 0.7979, 0.3225], ["Si", 0.9995, 0.4994, 0.3211], ["C", 0.15, 0.05, 0.2905], ["C", 0.45, 0.15, 0.2905], ["C", 0.35, 0.45, 0.2905], ["C", 0.65, 0.55, 0.2905], ["C", 0.55, 0.85, 0.2905], ["C", 0.85, 0.95, 0.2905], ["C", 0.75, 0.25, 0.2905], ["C", 0.05, 0.35, 0.2905], ["C", 0.95, 0.65, 0.2905], ["C", 0.25, 0.75, 0.2905], ["Si", 0.0, 0.0, 0.2583], ["Si", 0.3, 0.1, 0.2583], ["Si", 0.2, 0.4, 0.2583], ["Si", 0.5, 0.5, 0.2583], ["Si", 0.4, 0.8, 0.2583], ["Si", 0.7, 0.9, 0.2583], ["Si", 0.6, 0.2, 0.2583], ["Si", 0.9, 0.3, 0.2583], ["Si", 0.8, 0.6, 0.2583], ["Si", 0.1, 0.7, 0.2583], ["C", 0.25, 0.25, 0.226], ["C", 0.35, 0.95, 0.226], ["C", 0.45, 0.65, 0.226], ["C", 0.55, 0.35, 0.226], ["C", 0.65, 0.05, 0.226], ["C", 0.75, 0.75, 0.226], ["C", 0.85, 0.45, 0.226], ["C", 0.95, 0.15, 0.226], ["C", 0.05, 0.85, 0.226], ["C", 0.15, 0.55, 0.226], ["Si", 0.1, 0.2, 0.1937], ["Si", 0.2, 0.9, 0.1937], ["Si", 0.3, 0.6, 0.1937], ["Si", 0.4, 0.3, 0.1937], ["Si", 0.5, 1.0, 0.1937], ["Si", 0.6, 0.7, 0.1937], ["Si", 0.7, 0.4, 0.1937], ["Si", 0.8, 0.1, 0.1937], ["Si", 0.9, 0.8, 0.1937], ["Si", 1.0, 0.5, 0.1937], ["C", 0.15, 0.05, 0.1614], ["C", 0.45, 0.15, 0.1614], ["C", 0.35, 0.45, 0.1614], ["C", 0.65, 0.55, 0.1614], ["C", 0.55, 0.85, 0.1614], ["C", 0.85, 0.95, 0.1614], ["C", 0.75, 0.25, 0.1614], ["C", 0.05, 0.35, 0.1614], ["C", 0.95, 0.65, 0.1614], ["C", 0.25, 0.75, 0.1614], ["Si", 0.0, 0.0, 0.1291], ["Si", 0.3, 0.1, 0.1291], ["Si", 0.2, 0.4, 0.1291], ["Si", 0.5, 0.5, 0.1291], ["Si", 0.4, 0.8, 0.1291], ["Si", 0.7, 0.9, 0.1291], ["Si", 0.6, 0.2, 0.1291], ["Si", 0.9, 0.3, 0.1291], ["Si", 0.8, 0.6, 0.1291], ["Si", 0.1, 0.7, 0.1291], ["C", 0.25, 0.25, 0.0968], ["C", 0.35, 0.95, 0.0968], ["C", 0.45, 0.65, 0.0968], ["C", 0.55, 0.35, 0.0968], ["C", 0.65, 0.05, 0.0968], ["C", 0.75, 0.75, 0.0968], ["C", 0.85, 0.45, 0.0968], ["C", 0.95, 0.15, 0.0968], ["C", 0.05, 0.85, 0.0968], ["C", 0.15, 0.55, 0.0968], ["Si", 0.1029, 0.197, 0.0657], ["Si", 0.1991, 0.8953, 0.0646], ["Si", 0.2964, 0.5968, 0.0632], ["Si", 0.3998, 0.2988, 0.0656], ["Si", 0.5017, 0.9988, 0.0649], ["Si", 0.6035, 0.7016, 0.0633], ["Si", 0.7003, 0.4015, 0.0655], ["Si", 0.7981, 0.1003, 0.0657], ["Si", 0.8955, 0.7998, 0.0632], ["Si", 0.0031, 0.4997, 0.0632], ["C", 0.1512, 0.0462, 0.034], ["C", 0.45, 0.1491, 0.0343], ["C", 0.3499, 0.4446, 0.0318], ["C", 0.6521, 0.549, 0.0315], ["C", 0.5538, 0.8522, 0.0298], ["C", 0.8439, 0.9543, 0.0314], ["C", 0.7498, 0.251, 0.0347], ["C", 0.0584, 0.3441, 0.0322], ["C", 0.9454, 0.6498, 0.0287], ["C", 0.2433, 0.7449, 0.0291], ["Si", 0.9981, 0.0087, 0.0028], ["Si", 0.3062, 0.0823, 0.003], ["Si", 0.2155, 0.364, 0.9992], ["Si", 0.4986, 0.5021, 0.001], ["Si", 0.4005, 0.795, 0.0004], ["Si", 0.6913, 0.9363, 0.9962], ["Si", 0.5945, 0.217, 0.0037], ["Si", 0.905, 0.2857, 0.0041], ["Si", 0.804, 0.5677, 0.9971], ["Si", 0.0821, 0.7228, 0.9949], ["Si", 0.6386, 0.9039, 0.4806], ["O", 0.1776, 0.4835, 0.5501], ["O", 0.3305, 0.862, 0.8201], ["O", 0.1057, 0.9874, 0.5857], ["Si", 0.6584, 0.8744, 0.6201], ["O", 0.057, 0.4653, 0.7535], ["O", 0.6583, 0.1617, 0.7608], ["O", 0.8605, 0.4207, 0.9798], ["O", 0.6028, 0.7226, 0.8981], ["O", 0.4776, 0.357, 0.7729], ["O", 0.4173, 0.6587, 0.6581], ["Si", 0.0539, 0.8861, 0.5497], ["O", 0.8583, 0.0666, 0.7133], ["O", 0.3825, 0.6409, 0.8595], ["Si", 0.5453, 0.2206, 0.792], ["O", 0.8775, 0.1203, 0.566], ["B", 0.9886, 0.3445, 0.7565], ["O", 0.1495, 0.0493, 0.4049], ["Si", 0.2457, 0.6347, 0.5438], ["O", 0.6381, 0.0843, 0.9779], ["O", 0.2837, 0.8891, 0.4951], ["O", 0.3472, 0.2851, 0.5712], ["O", 0.8087, 0.3665, 0.8822], ["B", 0.0909, 0.5099, 0.9408], ["O", 0.9604, 0.1167, 0.6415], ["Si", 0.6605, 0.3945, 0.8608], ["O", 0.8439, 0.2522, 0.423], ["O", 0.066, 0.9895, 0.5108], ["O", 0.9477, 0.5417, 0.8559], ["O", 0.2974, 0.8725, 0.6897], ["Si", 0.2868, 0.6188, 0.6297], ["O", 0.8611, 0.3306, 0.74], ["Si", 0.6436, 0.7529, 0.7484], ["O", 0.76, 0.9751, 0.5052], ["O", 0.3528, 0.9416, 0.978], ["Si", 0.7694, 0.1989, 0.7265], ["O", 0.2531, 0.1008, 0.4719], ["O", 0.7896, 0.3518, 0.4941], ["O", 0.3188, 0.5295, 0.736], ["Si", 0.0648, 0.0772, 0.7874], ["O", 0.9645, 0.6532, 0.4095], ["O", 0.6019, 0.2822, 0.4362], ["O", 0.1244, 0.7104, 0.7293], ["Si", 0.7463, 0.3555, 0.4481], ["O", 0.1956, 0.0084, 0.7629], ["O", 0.5188, 0.4246, 0.6973], ["Si", 0.291, 0.013, 0.8039], ["O", 0.0455, 0.2357, 0.7758], ["O", 0.7084, 0.4691, 0.6414], ["O", 0.9207, 0.9932, 0.7857], ["Si", 0.5353, 0.5987, 0.8725], ["O", 0.8719, 0.7676, 0.8936], ["B", 0.19, 0.9966, 0.4938], ["O", 0.4504, 0.6481, 0.9779], ["O", 0.326, 0.4401, 0.4099], ["Si", 0.9664, 0.7065, 0.858], ["O", 0.8947, 0.8546, 0.5593], ["Si", 0.2115, 0.3721, 0.5843], ["O", 0.8128, 0.7638, 0.7408], ["Si", 0.6122, 0.3546, 0.6636], ["O", 0.0184, 0.4336, 0.9146], ["O", 0.3472, 0.6238, 0.5058], ["O", 0.0631, 0.6418, 0.9523], ["O", 0.6455, 0.5457, 0.838], ["Si", 0.6706, 0.5527, 0.601], ["O", 0.5242, 0.0252, 0.4827], ["Si", 0.2616, 0.7206, 0.8359], ["O", 0.2007, 0.4538, 0.9597], ["O", 0.0874, 0.2668, 0.5895], ["O", 0.154, 0.6895, 0.6505], ["O", 0.5482, 0.357, 0.979], ["Si", 0.0105, 0.1231, 0.596], ["O", 0.5513, 0.8181, 0.7134], ["Si", 0.9043, 0.9989, 0.6715], ["O", 0.7605, 0.6243, 0.9541], ["O", 0.5183, 0.4938, 0.5885], ["O", 0.0277, 0.8984, 0.6821], ["O", 0.4168, 0.8886, 0.4275], ["O", 0.2606, 0.2175, 0.9781], ["O", 0.4273, 0.107, 0.801], ["O", 0.1207, 0.7414, 0.5392], ["Si", 0.4989, 0.3254, 0.5854], ["O", 0.6734, 0.8661, 0.4349], ["B", 0.9237, 0.4474, 0.8848], ["O", 0.4168, 0.1459, 0.4084], ["O", 0.6751, 0.7139, 0.6083], ["Si", 0.7928, 0.9849, 0.552], ["O", 0.9122, 0.7574, 0.8158], ["O", 0.5134, 0.9023, 0.6416], ["O", 0.1566, 0.0744, 0.8291], ["Si", 0.7427, 0.7484, 0.923], ["O", 0.0431, 0.8753, 0.9771], ["O", 0.8824, 0.9602, 0.4085], ["O", 0.7302, 0.8752, 0.9532], ["O", 0.2071, 0.6262, 0.8], ["Si", 0.1753, 0.5806, 0.755], ["Si", 0.4754, 0.4794, 0.7405], ["O", 0.6588, 0.9638, 0.5795], ["O", 0.6206, 0.2645, 0.8334], ["Si", 0.4976, 0.6197, 0.4855], ["Si", 0.8351, 0.8489, 0.7833], ["O", 0.782, 0.9173, 0.6494], ["O", 0.764, 0.5049, 0.5626], ["O", 0.1276, 0.747, 0.8639], ["O", 0.5009, 0.5961, 0.4369], ["O", 0.2261, 0.741, 0.4085], ["O", 0.3159, 0.6806, 0.5856], ["O", 0.5431, 0.4444, 0.8937], ["O", 0.0672, 0.3552, 0.4074], ["O", 0.5271, 0.2707, 0.6298], ["O", 0.9511, 0.1486, 0.9787], ["O", 0.6133, 0.2811, 0.5524], ["Si", 0.1497, 0.7932, 0.6885], ["Si", 0.3777, 0.9857, 0.4653], ["O", 0.6999, 0.2386, 0.685], ["O", 0.5774, 0.4904, 0.5038], ["O", 0.2506, 0.456, 0.6249], ["O", 0.5797, 0.7593, 0.4974], ["Si", 0.6902, 0.4074, 0.5295], ["Si", 0.4446, 0.8127, 0.6766], ["O", 0.6642, 0.8504, 0.7889], ["O", 0.753, 0.5108, 0.4284], ["O", 0.579, 0.6011, 0.7548]]}, "structure_after_r2scan": {"lattice_angstrom": [[8.708, 4.354, 0.0], [-4.354, 8.708, 0.0], [0.0, 0.0, 33.719]], "sites_fractional": [["Si", 0.0117, 0.0021, 0.3817], ["Si", 0.2878, 0.1008, 0.3816], ["Si", 0.1993, 0.4003, 0.3821], ["Si", 0.4681, 0.5138, 0.3951], ["Si", 0.3661, 0.8072, 0.3894], ["Si", 0.7328, 0.9072, 0.3919], ["Si", 0.5666, 0.2088, 0.3933], ["Si", 0.9294, 0.3001, 0.3847], ["Si", 0.8233, 0.5915, 0.3902], ["Si", 0.0955, 0.6977, 0.3825], ["C", 0.2486, 0.2517, 0.3514], ["C", 0.3443, 0.9495, 0.3531], ["C", 0.445, 0.6596, 0.3591], ["C", 0.5459, 0.3614, 0.3596], ["C", 0.6499, 0.0548, 0.3616], ["C", 0.7516, 0.7462, 0.3596], ["C", 0.856, 0.4468, 0.3551], ["C", 0.9558, 0.1514, 0.3522], ["C", 0.0509, 0.8486, 0.3518], ["C", 0.1492, 0.5501, 0.3519], ["Si", 0.1012, 0.2008, 0.3202], ["Si", 0.1994, 0.899, 0.3207], ["Si", 0.3014, 0.6024, 0.3226], ["Si", 0.4026, 0.3035, 0.3228], ["Si", 0.5015, 0.9993, 0.3245], ["Si", 0.5993, 0.7011, 0.3257], ["Si", 0.6988, 0.4009, 0.3248], ["Si", 0.798, 0.1025, 0.324], ["Si", 0.8977, 0.7982, 0.3227], ["Si", 0.9999, 0.4994, 0.3213], ["C", 0.15, 0.05, 0.2905], ["C", 0.45, 0.15, 0.2905], ["C", 0.35, 0.45, 0.2905], ["C", 0.65, 0.55, 0.2905], ["C", 0.55, 0.85, 0.2905], ["C", 0.85, 0.95, 0.2905], ["C", 0.75, 0.25, 0.2905], ["C", 0.05, 0.35, 0.2905], ["C", 0.95, 0.65, 0.2905], ["C", 0.25, 0.75, 0.2905], ["Si", 0.0, 0.0, 0.2583], ["Si", 0.3, 0.1, 0.2583], ["Si", 0.2, 0.4, 0.2583], ["Si", 0.5, 0.5, 0.2583], ["Si", 0.4, 0.8, 0.2583], ["Si", 0.7, 0.9, 0.2583], ["Si", 0.6, 0.2, 0.2583], ["Si", 0.9, 0.3, 0.2583], ["Si", 0.8, 0.6, 0.2583], ["Si", 0.1, 0.7, 0.2583], ["C", 0.25, 0.25, 0.226], ["C", 0.35, 0.95, 0.226], ["C", 0.45, 0.65, 0.226], ["C", 0.55, 0.35, 0.226], ["C", 0.65, 0.05, 0.226], ["C", 0.75, 0.75, 0.226], ["C", 0.85, 0.45, 0.226], ["C", 0.95, 0.15, 0.226], ["C", 0.05, 0.85, 0.226], ["C", 0.15, 0.55, 0.226], ["Si", 0.1, 0.2, 0.1937], ["Si", 0.2, 0.9, 0.1937], ["Si", 0.3, 0.6, 0.1937], ["Si", 0.4, 0.3, 0.1937], ["Si", 0.5, 1.0, 0.1937], ["Si", 0.6, 0.7, 0.1937], ["Si", 0.7, 0.4, 0.1937], ["Si", 0.8, 0.1, 0.1937], ["Si", 0.9, 0.8, 0.1937], ["Si", 1.0, 0.5, 0.1937], ["C", 0.15, 0.05, 0.1614], ["C", 0.45, 0.15, 0.1614], ["C", 0.35, 0.45, 0.1614], ["C", 0.65, 0.55, 0.1614], ["C", 0.55, 0.85, 0.1614], ["C", 0.85, 0.95, 0.1614], ["C", 0.75, 0.25, 0.1614], ["C", 0.05, 0.35, 0.1614], ["C", 0.95, 0.65, 0.1614], ["C", 0.25, 0.75, 0.1614], ["Si", 0.0, 0.0, 0.1291], ["Si", 0.3, 0.1, 0.1291], ["Si", 0.2, 0.4, 0.1291], ["Si", 0.5, 0.5, 0.1291], ["Si", 0.4, 0.8, 0.1291], ["Si", 0.7, 0.9, 0.1291], ["Si", 0.6, 0.2, 0.1291], ["Si", 0.9, 0.3, 0.1291], ["Si", 0.8, 0.6, 0.1291], ["Si", 0.1, 0.7, 0.1291], ["C", 0.25, 0.25, 0.0968], ["C", 0.35, 0.95, 0.0968], ["C", 0.45, 0.65, 0.0968], ["C", 0.55, 0.35, 0.0968], ["C", 0.65, 0.05, 0.0968], ["C", 0.75, 0.75, 0.0968], ["C", 0.85, 0.45, 0.0968], ["C", 0.95, 0.15, 0.0968], ["C", 0.05, 0.85, 0.0968], ["C", 0.15, 0.55, 0.0968], ["Si", 0.1031, 0.1973, 0.0656], ["Si", 0.1989, 0.8955, 0.0646], ["Si", 0.2967, 0.597, 0.0633], ["Si", 0.3998, 0.2987, 0.0655], ["Si", 0.502, 0.999, 0.0648], ["Si", 0.6035, 0.7014, 0.0633], ["Si", 0.7006, 0.4014, 0.0653], ["Si", 0.7979, 0.1001, 0.0656], ["Si", 0.8959, 0.7997, 0.0632], ["Si", 0.003, 0.4995, 0.0632], ["C", 0.151, 0.0463, 0.0341], ["C", 0.4499, 0.1491, 0.0344], ["C", 0.3499, 0.4448, 0.0321], ["C", 0.6524, 0.5492, 0.0315], ["C", 0.554, 0.8521, 0.03], ["C", 0.844, 0.9538, 0.0316], ["C", 0.7498, 0.2508, 0.0348], ["C", 0.0585, 0.3443, 0.0322], ["C", 0.9459, 0.6497, 0.029], ["C", 0.2434, 0.7449, 0.0294], ["Si", 0.9979, 0.0083, 0.003], ["Si", 0.306, 0.0827, 0.0032], ["Si", 0.2161, 0.3645, 0.9994], ["Si", 0.4988, 0.5018, 0.0013], ["Si", 0.4005, 0.7953, 0.0008], ["Si", 0.6918, 0.9355, 0.9967], ["Si", 0.5945, 0.2161, 0.0038], ["Si", 0.9049, 0.2859, 0.0042], ["Si", 0.8046, 0.5685, 0.9975], ["Si", 0.0828, 0.7224, 0.9955], ["Si", 0.6444, 0.9021, 0.4803], ["O", 0.1867, 0.4765, 0.5512], ["O", 0.3382, 0.8541, 0.8194], ["O", 0.1125, 0.9797, 0.587], ["Si", 0.666, 0.869, 0.6204], ["O", 0.0683, 0.4581, 0.7539], ["O", 0.667, 0.1558, 0.7617], ["O", 0.861, 0.4213, 0.9803], ["O", 0.6092, 0.7208, 0.8977], ["O", 0.4863, 0.3513, 0.7726], ["O", 0.4257, 0.6531, 0.6588], ["Si", 0.0611, 0.8796, 0.5505], ["O", 0.8644, 0.0582, 0.7139], ["O", 0.387, 0.6363, 0.8611], ["Si", 0.5521, 0.2153, 0.7923], ["O", 0.8857, 0.1142, 0.5669], ["B", 0.9999, 0.3379, 0.7583], ["O", 0.1499, 0.0497, 0.405], ["Si", 0.2526, 0.6287, 0.5447], ["O", 0.6379, 0.083, 0.9784], ["O", 0.3, 0.8941, 0.5006], ["O", 0.3568, 0.2783, 0.5724], ["O", 0.8144, 0.3636, 0.8816], ["B", 0.0942, 0.5102, 0.9412], ["O", 0.9681, 0.1103, 0.6425], ["Si", 0.6652, 0.3908, 0.8611], ["O", 0.8429, 0.2519, 0.4226], ["O", 0.0736, 0.9832, 0.5119], ["O", 0.9504, 0.5427, 0.8567], ["O", 0.3051, 0.8663, 0.6905], ["Si", 0.2951, 0.612, 0.6306], ["O", 0.8735, 0.3202, 0.7416], ["Si", 0.653, 0.7473, 0.7486], ["O", 0.7669, 0.9689, 0.5057], ["O", 0.3527, 0.9417, 0.9786], ["Si", 0.7785, 0.192, 0.7274], ["O", 0.2568, 0.0957, 0.472], ["O", 0.7937, 0.3513, 0.4935], ["O", 0.3292, 0.5271, 0.7367], ["Si", 0.0722, 0.073, 0.7891], ["O", 0.9647, 0.6534, 0.4093], ["O", 0.6023, 0.2826, 0.4365], ["O", 0.133, 0.7059, 0.7308], ["Si", 0.7472, 0.3557, 0.4476], ["O", 0.2014, 0.0057, 0.7635], ["O", 0.5265, 0.4189, 0.697], ["Si", 0.2982, 0.0061, 0.8043], ["O", 0.0562, 0.2336, 0.7797], ["O", 0.7188, 0.4644, 0.6419], ["O", 0.9266, 0.992, 0.7864], ["Si", 0.5412, 0.5953, 0.8731], ["O", 0.8772, 0.7697, 0.894], ["B", 0.1995, 0.9946, 0.4962], ["O", 0.4507, 0.6485, 0.9786], ["O", 0.3266, 0.4406, 0.4098], ["Si", 0.9722, 0.7069, 0.8588], ["O", 0.9014, 0.849, 0.5599], ["Si", 0.2212, 0.365, 0.5853], ["O", 0.8221, 0.7604, 0.7412], ["Si", 0.6229, 0.3496, 0.6639], ["O", 0.0201, 0.4338, 0.9153], ["O", 0.3518, 0.6212, 0.5063], ["O", 0.0665, 0.6415, 0.9528], ["O", 0.6486, 0.5414, 0.838], ["Si", 0.6796, 0.5474, 0.6014], ["O", 0.5337, 0.0272, 0.4821], ["Si", 0.2678, 0.715, 0.8366], ["O", 0.2042, 0.4537, 0.9596], ["O", 0.0976, 0.2592, 0.5911], ["O", 0.1624, 0.6811, 0.652], ["O", 0.548, 0.3564, 0.9796], ["Si", 0.0184, 0.1163, 0.5968], ["O", 0.5585, 0.8124, 0.7141], ["Si", 0.9118, 0.9917, 0.672], ["O", 0.7645, 0.6246, 0.9541], ["O", 0.5268, 0.4879, 0.5897], ["O", 0.0351, 0.8912, 0.6829], ["O", 0.4155, 0.8846, 0.4294], ["O", 0.2608, 0.2178, 0.9785], ["O", 0.4335, 0.1017, 0.8012], ["O", 0.1267, 0.7343, 0.5404], ["Si", 0.5092, 0.3196, 0.5858], ["O", 0.6753, 0.8634, 0.4347], ["B", 0.9276, 0.4468, 0.8852], ["O", 0.4188, 0.1446, 0.4086], ["O", 0.6825, 0.7086, 0.6089], ["Si", 0.8002, 0.9794, 0.5523], ["O", 0.9212, 0.7572, 0.8162], ["O", 0.5214, 0.8972, 0.6422], ["O", 0.1648, 0.0635, 0.8304], ["Si", 0.7472, 0.7492, 0.9234], ["O", 0.0424, 0.8744, 0.9776], ["O", 0.8823, 0.9603, 0.4083], ["O", 0.7308, 0.8751, 0.9534], ["O", 0.214, 0.618, 0.8012], ["Si", 0.1848, 0.575, 0.7558], ["Si", 0.4852, 0.4741, 0.7403], ["O", 0.6665, 0.9593, 0.5801], ["O", 0.6243, 0.2601, 0.834], ["Si", 0.5017, 0.6185, 0.4857], ["Si", 0.8425, 0.8464, 0.7836], ["O", 0.7895, 0.9101, 0.65], ["O", 0.7722, 0.5007, 0.5629], ["O", 0.1342, 0.7449, 0.8645], ["O", 0.5025, 0.593, 0.4375], ["O", 0.2263, 0.741, 0.4086], ["O", 0.3229, 0.6746, 0.5866], ["O", 0.5502, 0.4417, 0.8945], ["O", 0.0671, 0.3547, 0.4073], ["O", 0.5404, 0.2638, 0.63], ["O", 0.9507, 0.1483, 0.9791], ["O", 0.6216, 0.278, 0.5521], ["Si", 0.1576, 0.7866, 0.6895], ["Si", 0.3847, 0.9844, 0.4669], ["O", 0.7109, 0.2361, 0.6862], ["O", 0.5829, 0.4921, 0.5051], ["O", 0.2601, 0.4491, 0.6259], ["O", 0.5824, 0.7594, 0.4975], ["Si", 0.6969, 0.406, 0.5293], ["Si", 0.4525, 0.8072, 0.6771], ["O", 0.6718, 0.8453, 0.7891], ["O", 0.7536, 0.5113, 0.4283], ["O", 0.5912, 0.5941, 0.7546]]}, "definitions": "The barrier for holes is the channel's valence edge less the insulator's, and that for electrons is the insulator's conduction edge less the channel's. By our own rule, the glass's valence edge passes over one filled level for every 20 anions, which in oxides usually puts it 0.2 to 0.7 eV under the highest, and with nitrogen can put it further. Its conduction edge passes over up to as many empty levels that are spread over fewer than ten atoms.", "run_times": ["r²SCAN and HSE06 on the channel's crystal in our DFT code (8 atoms): 9 s on 16 vCPUs (AMD EPYC).", "melt, quench and vibrations of the glass with PET-MAD, 6 runs (118 atoms): 2,269 to 2,342 s each on 4 vCPUs (AMD EPYC).", "r²SCAN relaxation of the glass in our DFT code, 6 runs (118 atoms): 123 to 298 s each on 16 vCPUs (AMD EPYC).", "levels of the glass in our DFT code, once with HSE06 and twice with dielectric-dependent PBE0, 6 runs (118 atoms): 240 to 403 s each on 16 vCPUs (AMD EPYC, Intel Xeon).", "melt and quench of the insulator on the channel with PET-MAD, 10 runs (253 atoms): 647 to 1,498 s each on 16 vCPUs (AMD EPYC, Intel Xeon).", "r²SCAN relaxation of the stack in our DFT code, 10 runs (253 atoms): 77 to 260 s each on 16 vCPUs (AMD EPYC, Intel Xeon)."]}